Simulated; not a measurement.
{"formula": "LiBeBO3", "space_group": "P-1", "property": "lattice thermal conductivity", "of": {"temperature_K": 300}, "method": {"name": "the phonons' Boltzmann equation with three-phonon, four-phonon and isotope scattering, and wave-like tunnelling between branches, on forces from r²SCAN", "program": "The DFT code, phono3py 4.13 and FourPhonon 1.3, with our own scripts for the force constants", "known_error": "In our test of r²SCAN near 300 K on 44 crystals that are bonded in three dimensions, it lay typically 13% above single crystals' measured values and 50% above polycrystals', and one in ten was off by a factor of 2."}, "notes": ["The conductivity is a mean over directions, for the perfect lattice as it is at 0 K, whether or not that survives to this temperature.", "The force constants were fitted to the forces in 142 randomly displaced supercells, with Born charges found by perturbation theory with r²SCAN.", "The strongest bonds set the cubic forces' share, which says little of a loosely held atom.", "The carriers' medians are weighted by the heat that each mode carries, and that of the free path needn't be the product of the other two. These medians follow whichever modes still carry the heat, so more scattering can raise them.", "The carriers' speed along a direction is only its part that way, and the figures that name no direction are of the mean.", "Branches are counted from the lowest at each wavevector.", "The phonons' mesh has 567 wavevectors, and a listed mode's share of the heat is that of all its equivalent wavevectors together. The modes nearest Γ also stand for the longer waves that the mesh misses, so their shares, and those of the lowest frequencies, depend on the mesh.", "Tunnelling between branches is in the conductivity, and is left out of the shares of the heat and of the medians.", "The crystal is taken as perfectly ordered, and any mixing of its elements on one kind of site, as in a solid solution, would usually lower the conductivity, and greatly if their masses differ widely.", "An element's sites are numbered in the order in which the structure lists them.", "Wavevectors q are in the reciprocal axes of the conventional cell.", "The remaining notes are on the crystal's structure and ground state.", "The gap in r²SCAN is typically 20 to 30% too narrow, by our tests."], "values": {"conductivity_W_per_m_K": 21, "conductivity_by_axis_W_per_m_K": {"a": 26, "b": 26, "c": 12}, "principal_conductivities_W_per_m_K": [11, 25, 26], "isotopically_pure_conductivity_W_per_m_K": 21, "conductivity_in_100_nm_grains_W_per_m_K": 12, "conductivity_by_axis_within_one_100_nm_grain_W_per_m_K": {"a": 15, "b": 16, "c": 7.5}, "frequency_below_which_heat_is_carried_in_100_nm_grains_cm-1": {"50%": 141, "90%": 330}, "percent_of_heat_by_the_lowest_three_branches_in_100_nm_grains": 65, "lattice_thermal_diffusivity_mm2_per_s": 7.5, "isochoric_heat_capacity_MJ_per_m3_K": 2.76, "heat_carriers": {"median_free_path_nm": 62, "median_speed_km_per_s": 4.6, "median_lifetime_ps": 11, "percent_of_heat_capacity_that_carries_half_the_heat": 1.1}, "heat_carriers_along_the_best_direction": {"median_speed_km_per_s": 3.5, "median_lifetime_ps": 11, "percent_of_heat_capacity_that_carries_half_the_heat": 0.7}, "heat_carriers_along_the_worst_direction": {"median_speed_km_per_s": 2.6, "median_lifetime_ps": 13, "percent_of_heat_capacity_that_carries_half_the_heat": 0.64}, "frequency_below_which_heat_is_carried_cm-1": {"50%": 104, "90%": 280}, "percent_of_heat_by_frequency_cm-1": {"0 to 50": 12, "50 to 100": 35, "100 to 150": 24, "150 to 200": 11, "200 to 250": 5, "250 to 300": 5, "300 to 350": 3, "350 to 400": 1, "over 400": 4}, "percent_of_heat_by_branch": {"1": 28, "2": 34, "3": 16, "4": 5, "5": 3, "6": 3, "7 to 36": 11}, "modes_that_carry_the_most_heat": [{"branch": 1, "at": "q = (0, 0, 1/7)", "equivalent_wavevectors": 2, "frequency_cm-1": 31, "speed_km_per_s": 5.5, "lifetime_ps": 110, "percent_of_heat": 4.0}, {"branch": 2, "at": "q = (1/9, 0, 0)", "equivalent_wavevectors": 2, "frequency_cm-1": 58, "speed_km_per_s": 6.1, "lifetime_ps": 51, "percent_of_heat": 2.5}, {"branch": 2, "at": "q = (0, 1/9, 0)", "equivalent_wavevectors": 2, "frequency_cm-1": 59, "speed_km_per_s": 6.3, "lifetime_ps": 44, "percent_of_heat": 2.2}, {"branch": 2, "at": "q = (0, 0, 1/7)", "equivalent_wavevectors": 2, "frequency_cm-1": 37, "speed_km_per_s": 4.9, "lifetime_ps": 67, "percent_of_heat": 2.0}, {"branch": 2, "at": "q = (1/9, 1/9, 0)", "equivalent_wavevectors": 2, "frequency_cm-1": 68, "speed_km_per_s": 6.6, "lifetime_ps": 35, "percent_of_heat": 1.9}, {"branch": 2, "at": "q = (1/9, 0, 1/7)", "equivalent_wavevectors": 2, "frequency_cm-1": 60, "speed_km_per_s": 6.0, "lifetime_ps": 45, "percent_of_heat": 1.9}, {"branch": 2, "at": "q = (1/9, 1/9, 1/7)", "equivalent_wavevectors": 2, "frequency_cm-1": 58, "speed_km_per_s": 5.8, "lifetime_ps": 40, "percent_of_heat": 1.8}, {"branch": 3, "at": "q = (0, 1/9, 0)", "equivalent_wavevectors": 2, "frequency_cm-1": 104, "speed_km_per_s": 11, "lifetime_ps": 12, "percent_of_heat": 1.7}], "heat_capacity_weighted_anharmonic_linewidth_percent_of_frequency": 1.2, "cubic_forces_at_classical_thermal_displacements_percent_of_harmonic": 14, "four_phonon_percent_of_heat_carrying_phonons_scattering": 9, "tunnelling_percent_of_conductivity": 2}, "structure": {"cell": {"a": 4.605, "b": 4.667, "c": 5.851, "alpha": 68.27, "beta": 72.17, "gamma": 61.12}, "sites": [["Li", "2i", 0.2441, 0.1299, 0.1617], ["Be", "2i", 0.142, 0.2733, 0.6568], ["B", "2i", 0.4293, 0.598, 0.7313], ["O", "2i", 0.1692, 0.9016, 0.7404], ["O", "2i", 0.2434, 0.4224, 0.3398], ["O", "2i", 0.3755, 0.3108, 0.7927]], "relaxed_in": "r²SCAN", "starting_structure": "a measured one from the Crystallography Open Database"}, "ground_state": {"method": "r²SCAN", "program": "dft", "energy_above_hull_meV_per_atom": 10, "magnetic_order": "none"}, "notes_on_the_results": {"notes": ["The direction of the lowest principal value lies 11° from the normal to a and b.", "The conductivity would be 12% higher without four-phonon scattering, and 1% lower in the relaxation-time approximation.", "Our own correction for the longest sound waves, which phono3py's mesh samples poorly, gives 16% of the conductivity.", "The grains' walls are taken to scatter every phonon. The conductivity in grains includes 0.39 W/(m K) of tunnelling, which was calculated again with the walls' scattering added to the modes' widths. The values by axis within one grain include tunnelling.", "By the fitted force constants, the lowest optical mode at Γ is 151 cm⁻¹, with 76% of its kinetic energy on O (45% on O1 and 16% on O2) and 13% on B; and the lowest mode of the waves that double the cell, at q = (0, 0, 1/2), is 82 cm⁻¹, moving the atoms mostly along a, with 65% of its kinetic energy on O (24% on O1 and 21% on O2), 15% on B and 12% on Be. A mode can be low because its atoms are heavy, so these shares needn't show which atom is held most loosely.", "A separate calculation of its harmonic spectrum, by frozen waves, found no imaginary mode at its own wavevectors."]}, "run_times": {"this_property": ["Drawing of randomly displaced supercells: 2 s on 4 vCPUs (AMD EPYC).", "r²SCAN single point, 138 runs: from 5 s (36 atoms, 12 k-points) to 19 s (60 atoms, 9 k-points) on 4 vCPUs (AMD EPYC), summing to 25 min.", "r²SCAN single point, 8 runs (60 atoms, 12 k-points): 7 to 8 s each on 16 vCPUs (AMD EPYC), summing to 59 s.", "r²SCAN DFPT permittivity and Born charges with their ground state (12 atoms, 100 k-points, further k-points of its own for the field's response): 11 s on 16 vCPUs (AMD EPYC).", "phono3py and FourPhonon, phonon Boltzmann transport with three-phonon scattering and randomly sampled four-phonon processes, after a fit of force constants to given forces (12 atoms, 567 three-phonon q-points): 7.3 min on 16 vCPUs (AMD EPYC).", "Together these used 3.9 vCPU-hours."]}}